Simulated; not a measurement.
{"formula": "Ca4PtAg3", "space_group": "P4/mmm", "property": "orbital make-up of the electronic states", "method": {"name": "r²SCAN, with Löwdin's projections of the states", "program": "our DFT code", "known_error": "In our tests on 61 crystals, our DFT code and VASP agreed within 0.05 eV on a centre and 1 point on a share nine times in ten, but another choice of orbitals often changes a share by 10 to 60% of itself, and typically moves a centre by 0.1 eV, or by 0.3 for an early metal's d and 0.7 for a metal's p."}, "notes": ["Our DFT code projects the states on free atoms' orbitals, made orthogonal by Löwdin's method, and our own script averages over energy, so counts and shares are approximate.", "A shell's centre is the mean energy of the middle 80% of its filled states, over all its element's atoms, and its marks are the means around their 10% and 90% points. Its count includes its share of the bonds, so a formally empty shell has one too.", "Energies are from the Fermi level, and states are counted down to −12 eV. A shell may have gaps between its marks, so its centre is a mean and needn't be a level. Weight in a distant band can pull a mark far out, and the centre too.", "Densities of states are of both spins, and are converged to about 5%, except beside narrow peaks and in dips. Those at the Fermi level are averaged over about 0.1 eV, so beside a steep edge they take in its tail.", "The empty d shell of Ca is projected on for the shares, and not for the counts.", "The d shell of Ca is wide enough to take in part of the neighbours' states, so its weight at the Fermi level can be too high.", "These states are calculated without spin–orbit coupling, which would split Pt 5d."], "caution": "Some of these results are doubtful; see the notes after them.", "structure": {"cell": {"a": 3.618, "c": 14.575}, "sites": [["Ca", "2g", 0, 0, 0.1117], ["Ca", "2g", 0, 0, 0.3713], ["Pt", "1c", 0.5, 0.5, 0], ["Ag", "1d", 0.5, 0.5, 0.5], ["Ag", "2h", 0.5, 0.5, 0.2423]], "relaxed_in": "r²SCAN", "starting_structure": "a calculated one from the Alexandria database"}, "values": {"filled_shells": {"Pt 5d": {"electrons_per_atom": 9.5, "centre_eV": -2.86, "lower_mark_eV": -3.6, "upper_mark_eV": -2.1}, "Ag 4d": {"electrons_per_atom": 9.9, "centre_eV": -5.1, "lower_mark_eV": -5.4, "upper_mark_eV": -4.7}}, "states_at_the_fermi_level_per_eV_per_atom": 0.6, "mean_states_per_eV_per_atom_in_ranges_from_the_fermi_level": {"−1.5 to 0 eV": 0.31, "−0.3 to 0 eV": 0.48, "0 to 0.3 eV": 0.65, "0 to 1.5 eV": 0.59}, "shares_at_the_fermi_level_percent": {"Ca 3d": 55, "Pt 5d": 2, "Ag 4d": 2, "the rest": 41}, "states_at_the_fermi_level_per_eV_per_atom_of_its_element": {"Ca 3d": 0.66, "Pt 5d": 0.095, "Ag 4d": 0.028}}, "ground_state": {"method": "r²SCAN", "program": "our DFT code", "energy_above_hull_meV_per_atom": 35, "magnetic_order": "none"}, "notes_on_the_results": {"notes": ["Within 1.5 eV of the Fermi level the density of states, per eV and atom and averaged over about 0.1 eV, is highest (0.74) at +0.35 eV. Within 1.5 eV of the Fermi level it is lowest (0.23) at −0.80 eV.", "The rest of the states lies in shells that aren't named, such as most elements' outer s, or in no orbital, as between the atoms. At the Fermi level it is so large that the named shells are a poor description. Most metals' empty p shells aren't projected on, so their neighbours' counts and shares take in part of that weight.", "The remaining notes are on the crystal's structure and ground state.", "Another structure of this formula, one built by analogy with a form of Pr₄PtAg₃, in space group Pm, lies 35 meV per atom below the crystal."]}, "run_times": {"this_property": ["Our DFT code, r²SCAN single point with density of states, 2 runs (8 atoms, 300 k-points, 1,620-point k-mesh for the density of states): 14 to 15 s each on 16 vCPUs (AMD EPYC).", "Of these, the runs added for the analysis of the shells (methods run: r²SCAN) used 3.7 vCPU-minutes.", "Of these, the runs added for the analysis of the Fermi level (methods run: r²SCAN) used 4.0 vCPU-minutes.", "A calculation may also rest on runs that weren't added for it."]}}